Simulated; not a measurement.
{"formula": "K2V8O21", "space_group": "C2/m", "property": "electric field gradients and quadrupole couplings", "method": {"name": "r²SCAN", "program": "dft", "known_error": "In our tests on 74 crystals, 83 quadrupole couplings of various elements lay typically 10% from the measured ones, and within 25% four times in five, though small ones can be far off."}, "notes": ["The gradients are for atoms at rest. Vzz is the tensor's principal value of largest size. A coupling is the size of eQVzz/h, for the isotope's tabulated quadrupole moment Q (Stone, IAEA, INDC(NDS)-0833, 2021). A site's number counts its element's sites in the structure's order.", "The remaining notes are on the crystal's structure and ground state.", "The gap in r²SCAN is typically 20 to 30% too narrow, by our tests."], "caution": "Some of these results are doubtful; see the notes after them.", "values": {"sites": {"K": {"Vzz_1e21_V_per_m2": 2.29, "asymmetry": 0.48, "isotope": "39K", "quadrupole_coupling_size_MHz": 3.34, "highest_NQR_line_MHz": 1.74}, "V1": {"Vzz_1e21_V_per_m2": 4.35, "asymmetry": 0.66, "Vzz_axis": "at 72° to its shortest bond (to O)", "isotope": "51V", "quadrupole_coupling_size_MHz": 5.47, "highest_NQR_line_MHz": 1.12}, "V2": {"Vzz_1e21_V_per_m2": -1.81, "asymmetry": 0.43, "Vzz_axis": "towards a neighbouring O", "isotope": "51V", "quadrupole_coupling_size_MHz": 2.28, "highest_NQR_line_MHz": 0.479}, "V3": {"Vzz_1e21_V_per_m2": -5.99, "asymmetry": 0.29, "Vzz_axis": "along b", "isotope": "51V", "quadrupole_coupling_size_MHz": 7.53, "highest_NQR_line_MHz": 1.6}, "V4": {"Vzz_1e21_V_per_m2": 2.07, "asymmetry": 0.01, "Vzz_axis": "at 72° to its shortest bond (to O)", "isotope": "51V", "quadrupole_coupling_size_MHz": 2.6, "highest_NQR_line_MHz": 0.557}, "O1": {"Vzz_1e21_V_per_m2": 4.3, "asymmetry": 0.88, "isotope": "17O", "quadrupole_coupling_size_MHz": 2.66, "highest_NQR_line_MHz": 0.719}, "O2": {"Vzz_1e21_V_per_m2": -1.66, "asymmetry": 0.42, "isotope": "17O", "quadrupole_coupling_size_MHz": 1.03, "highest_NQR_line_MHz": 0.298}, "O3": {"Vzz_1e21_V_per_m2": -1.45, "asymmetry": 0.99, "isotope": "17O", "quadrupole_coupling_size_MHz": 0.896, "highest_NQR_line_MHz": 0.238}, "O4": {"Vzz_1e21_V_per_m2": 2.4, "asymmetry": 0.92, "isotope": "17O", "quadrupole_coupling_size_MHz": 1.49, "highest_NQR_line_MHz": 0.398}, "O5": {"Vzz_1e21_V_per_m2": 5.11, "asymmetry": 0.43, "isotope": "17O", "quadrupole_coupling_size_MHz": 3.16, "highest_NQR_line_MHz": 0.917}, "O6": {"Vzz_1e21_V_per_m2": 2.26, "asymmetry": 0.78, "isotope": "17O", "quadrupole_coupling_size_MHz": 1.4, "highest_NQR_line_MHz": 0.384}, "O7": {"Vzz_1e21_V_per_m2": 3.36, "asymmetry": 0.28, "isotope": "17O", "quadrupole_coupling_size_MHz": 2.08, "highest_NQR_line_MHz": 0.615}, "O8": {"Vzz_1e21_V_per_m2": -4.95, "asymmetry": 0.79, "isotope": "17O", "quadrupole_coupling_size_MHz": 3.06, "highest_NQR_line_MHz": 0.839}, "O9": {"Vzz_1e21_V_per_m2": -5.68, "asymmetry": 0.53, "isotope": "17O", "quadrupole_coupling_size_MHz": 3.51, "highest_NQR_line_MHz": 1.0}, "O10": {"Vzz_1e21_V_per_m2": 4.45, "asymmetry": 0.74, "isotope": "17O", "quadrupole_coupling_size_MHz": 2.76, "highest_NQR_line_MHz": 0.761}, "O11": {"Vzz_1e21_V_per_m2": -2.28, "asymmetry": 0.22, "isotope": "17O", "quadrupole_coupling_size_MHz": 1.41, "highest_NQR_line_MHz": 0.419}}}, "structure": {"cell": {"a": 15.081, "b": 3.552, "c": 14.81, "beta": 91.24}, "sites": [["K", "4i", 0.4732, 0, 0.6881], ["V", "4i", 0.0896, 0, 0.9243], ["V", "4i", 0.1683, 0, 0.5208], ["V", "4i", 0.189, 0, 0.7289], ["V", "4i", 0.3117, 0, 0.9274], ["O", "2a", 0, 0, 0], ["O", "4i", 0.044, 0, 0.8254], ["O", "4i", 0.0943, 0, 0.442], ["O", "4i", 0.1127, 0, 0.6221], ["O", "4i", 0.1941, 0, 0.0342], ["O", "4i", 0.2132, 0, 0.8587], ["O", "4i", 0.2846, 0, 0.6865], ["O", "4i", 0.2912, 0, 0.4725], ["O", "4i", 0.3387, 0, 0.261], ["O", "4i", 0.3831, 0, 0.0492], ["O", "4i", 0.3876, 0, 0.8557]], "relaxed_in": "r²SCAN", "starting_structure": "a calculated one from the Materials Project"}, "ground_state": {"method": "r²SCAN", "program": "dft", "energy_above_hull_meV_per_atom": 6, "magnetic_order": "none"}, "notes_on_the_results": {"notes": ["By Löwdin's projections, V1's d orbitals hold 3.19 electrons, and dxy + dx²−y² − (dxz + dyz)/2 − dz² is +0.12, with z along the axis of Vzz; V3's d orbitals hold 3.21 electrons, and dxy + dx²−y² − (dxz + dyz)/2 − dz² is +0.06, with z along the axis of Vzz; V4's d orbitals hold 3.22 electrons, and dxy + dx²−y² − (dxz + dyz)/2 − dz² is +0.12, with z along the axis of Vzz. These counts move charge from anions to cations, so they compare only between sites with like neighbours, and to about 0.03 electron. A positive imbalance makes Vzz more positive, but uneven p orbitals, which aren't counted, often outweigh it.", "Where the asymmetry is near 1, Vzz's sign and axis say little."]}, "run_times": {"this_property": ["r²SCAN single point with electric field gradients (31 atoms, 96 k-points): 21 s on 16 vCPUs (AMD EPYC).", "r²SCAN single point (31 atoms, 96 k-points): 24 s on 16 vCPUs (AMD EPYC).", "Together these used 12 vCPU-minutes."]}}